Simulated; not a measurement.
{"formula": "Cu2CdSnTe3S", "space_group": "Cm", "property": "Seebeck coefficient against doping and temperature", "of": {"carriers": "holes"}, "method": {"name": "Boltzmann equation at a constant relaxation time, on r²SCAN's bands with spin–orbit coupling and without rVV10", "program": "The DFT code and BoltzTraP2 26.3.1", "known_error": "In our tests on six undoped semimetals at 300 K, it had the wrong sign in four, and missed the measured coefficients by 9 to 177 μV/K. In later tests with the DFT code on ScAs and WSi₂, whose bands overlap by over 1 eV, it had the right signs, and missed their small coefficients by up to 7 μV/K. In our tests on 18 doped crystals with gaps under 1 eV in r²SCAN, it missed 76 measured coefficients by 24 μV/K in the median, and nine in ten by under 100."}, "notes": ["BoltzTraP2 interpolated the bands from 368 k-points that symmetry leaves distinct, and misses further points near the edges by about 2 meV.", "The undoped values hang on the gap, and the coefficient above all on the assumption that electrons and holes have the same relaxation time.", "Each mass is that of one parabolic band with as many holes and the same conductivity or Seebeck coefficient. Those are of the holes alone, and count the undoped crystal's own among them.", "The values without an axis are for grains of all orientations side by side. In so low a symmetry the axes are the conductivity's principal ones, which are found anew at each doping and temperature.", "While one sign of carrier conducts, the coefficient depends on how the relaxation time changes with energy, and not on its length. The second set of values has scattering in proportion to the density of states, which in doped crystals missed measurements by more, nearly always falling short, and sometimes had the wrong sign.", "Doping only moves the Fermi level in the static crystal's bands, which is crude at 10²¹ per cm³. Phonon drag and polarons are left out, and whether the crystal can be so doped or so heated isn't calculated.", "The remaining notes are on the crystal's structure and ground state.", "The ground state's two gaps alone don't show whether spin–orbit coupling has inverted the bands.", "r²SCAN+rVV10 puts Cu's and Ag's filled d levels too high, so such a compound's gap is typically 0.6 to 1.1 eV too narrow, and can close."], "caution": "Some of these results are doubtful; see the notes after them.", "structure": {"cell": {"a": 8.544, "b": 8.569, "c": 7.3, "beta": 125.2}, "sites": [["Cu", "4b", 0, 0.2241, 0], ["Cd", "2a", 0.4687, 0, 0.4588], ["Sn", "2a", 0.0053, 0, 0.4693], ["Te", "2a", 0.6062, 0, 0.1873], ["Te", "4b", 0.1336, 0.25, 0.763], ["S", "2a", 0.101, 0, 0.2046]], "relaxed_in": "r²SCAN+rVV10", "starting_structure": "a calculated one from the Open Quantum Materials Database"}, "values": {"net_doping_per_cm3": [1e+18, 1e+19, 1e+20, 1e+21], "seebeck_coefficient_microvolt_per_K": {"300 K": [134, 236, 109, 46], "600 K": [-66, 95, 190, 91], "900 K": [-58, -13, 205, 127]}, "seebeck_coefficient_with_scattering_by_density_of_states_microvolt_per_K": {"300 K": [-85, 125, 50, 6], "600 K": [-154, -114, 76, 18], "900 K": [-122, -121, -11, 33]}, "seebeck_coefficient_by_axis_microvolt_per_K": {"best conducting": {"300 K": [211, 227, 101, 43], "600 K": [-25, 146, 181, 86], "900 K": [-35, 19, 210, 122]}, "second": {"300 K": [103, 249, 114, 45], "600 K": [-56, 84, 192, 85], "900 K": [-40, -3, 200, 118]}, "third": {"300 K": [9, 240, 122, 55], "600 K": [-131, 18, 206, 105], "900 K": [-105, -66, 203, 144]}}, "conductivity_over_relaxation_time_1e18_per_ohm_m_s": {"300 K": [0.099, 0.51, 4.2, 33], "600 K": [0.89, 0.87, 4.0, 32], "900 K": [2.5, 2.4, 4.1, 30]}, "conductivity_over_relaxation_time_by_axis_1e18_per_ohm_m_s": {"best conducting": {"300 K": [0.14, 0.83, 6.4, 43], "600 K": [1.0, 1.1, 5.8, 41], "900 K": [2.9, 2.9, 5.6, 39]}, "second": {"300 K": [0.085, 0.42, 3.9, 30], "600 K": [0.83, 0.81, 3.7, 29], "900 K": [2.3, 2.2, 3.8, 27]}, "third": {"300 K": [0.067, 0.27, 2.5, 25], "600 K": [0.78, 0.65, 2.5, 25], "900 K": [2.3, 2.1, 2.9, 24]}}, "undoped_seebeck_coefficient_microvolt_per_K": {"300 K": -112, "600 K": -83, "900 K": -62}, "undoped_seebeck_coefficient_with_scattering_by_density_of_states_microvolt_per_K": {"300 K": -213, "600 K": -155, "900 K": -122}, "undoped_seebeck_coefficient_by_axis_microvolt_per_K": {"best conducting": {"300 K": -34, "600 K": -48, "900 K": -41}, "second": {"300 K": -123, "600 K": -69, "900 K": -44}, "third": {"300 K": -212, "600 K": -143, "900 K": -109}}, "undoped_conductivity_over_relaxation_time_1e18_per_ohm_m_s": {"300 K": 0.098, "600 K": 0.91, "900 K": 2.5}, "undoped_conductivity_over_relaxation_time_by_axis_1e18_per_ohm_m_s": {"best conducting": {"300 K": 0.12, "600 K": 1.1, "900 K": 3.0}, "second": {"300 K": 0.09, "600 K": 0.85, "900 K": 2.3}, "third": {"300 K": 0.085, "600 K": 0.81, "900 K": 2.3}}, "undoped_carriers_of_each_sign_per_cm3": {"300 K": 5.7e+17, "600 K": 6e+18, "900 K": 2e+19}, "fermi_level_below_the_valence_band_top_eV": {"300 K": [-0.05, 0.01, 0.11, 0.34], "600 K": [-0.09, -0.05, 0.08, 0.32], "900 K": [-0.11, -0.1, 0.02, 0.29]}, "conductivity_mass_in_electron_masses": {"300 K": [0.53, 0.56, 0.66, 0.86], "600 K": [0.66, 0.66, 0.71, 0.89], "900 K": [0.75, 0.76, 0.78, 0.94]}, "seebeck_mass_in_electron_masses": {"300 K": [0.58, 0.63, 0.86, 1.6], "600 K": [0.86, 0.87, 0.99, 1.6], "900 K": [1.1, 1.1, 1.2, 1.6]}, "highest_power_factor_over_relaxation_time_1e10_W_per_m_K2_s": {"300 K": 7.1, "600 K": 26, "900 K": 48}, "doping_at_that_power_factor_per_cm3": {"300 K": 1e+21, "600 K": 1e+21, "900 K": 1e+21}, "seebeck_coefficient_at_that_power_factor_microvolt_per_K": {"300 K": 46, "600 K": 91, "900 K": 127}, "with_a_coefficient_of_at_least_100_microvolt_per_K": {"highest_power_factor_over_relaxation_time_1e10_W_per_m_K2_s": {"300 K": 5.2, "600 K": 24}, "doping_at_that_power_factor_per_cm3": {"300 K": 1e+20, "600 K": 7e+20}, "seebeck_coefficient_at_that_power_factor_microvolt_per_K": {"300 K": 101, "600 K": 101}}, "gap_of_these_bands_eV": 0.11}, "ground_state": {"method": "r²SCAN+rVV10", "program": "dft", "energy_above_hull_meV_per_atom": 32, "magnetic_order": "none"}, "notes_on_the_results": {"notes": ["The undoped crystal's own electrons and holes change the coefficient by 10 μV/K or more up to 10¹⁸ per cm³ at 300 K, up to 10¹⁹ at 600 K and up to 10²⁰ at 900 K, and the second set's often at heavier doping and lower temperature too. Those values, of which some even have their sign reversed, hang on the gap, and on giving electrons and holes the same relaxation time. r²SCAN usually makes a gap too narrow. HSE06 gives these bands a gap of 0.62 eV.", "The bands have a gap of 0.11 eV, against a gap of 0.19 eV without spin–orbit coupling. A narrow gap or an overlap can change much with the method, and these results with it.", "Within 0.3 eV of their top, the valence bands have maxima at a point near k = (0, 0.06, 0) (one valley, in one spin–orbit branch). Here k is in the reciprocal axes of the conventional cell. Valleys with a barrier of under 15 meV between them count as one. Where the coupling parts the spins, a valley that is named for a point may lie beside it.", "The highest power factor is sought among the dopings of 10¹⁷ to 10²¹ per cm³ that give the coefficient the carriers' own sign, and leave the Fermi level within 0.5 eV of the gap. At 300, 600 and 900 K it is still rising at one of those limits. At 300 and 600 K its coefficient is under 100 μV/K in size, so the carriers' own conduction of heat would leave a poor thermoelectric."]}, "run_times": {"this_property": ["r²SCAN single point, 2 runs (8 atoms): 8 s (45 k-points) and 16 s (180 k-points) on 4 vCPUs (AMD EPYC).", "r²SCAN single point with band energies (8 atoms, 5×5×5 k-mesh, bands at 172 k-points): 20 s on 16 vCPUs (AMD EPYC).", "r²SCAN single point with band energies, 2 runs (8 atoms, 5×5×5 k-mesh): 13 s (bands at 10 k-points) and 15 s (bands at 15 k-points) on 4 vCPUs (AMD EPYC).", "r²SCAN+SOC single point with band energies, 4 runs (8 atoms, 100 k-points): from 27 s (bands at 23 k-points) to 62 s (bands at 188 k-points) on 16 vCPUs (AMD EPYC), summing to 3.2 min.", "BoltzTraP2, band interpolation and Boltzmann transport (8 atoms, 10 bands, 368 irreducible k-points): 23 s on 4 vCPUs (Intel Xeon).", "BoltzTraP2, band interpolation and search for valleys (8 atoms, 10 bands, 368 irreducible k-points): 20 s on 4 vCPUs (Intel Xeon).", "Together these used 63 vCPU-minutes."]}}